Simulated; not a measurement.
{"title": "H* + Br* → HBr(g), at the two atoms of one dimer (Ge–H and Sn–Br) on Ge(001)-2×1", "sort": "recombinative desorption", "process": "epitaxy on Ge from the vapour, or its doping, pretreatment or contamination", "equation": "H* + Br* → HBr(g)", "surface": "Ge(001)-2×1: rows of dimers, eight to a cell. It is clean but for the reacting site. The site is the two atoms of one dimer (Ge and Sn), of which the first bears H and the second Br. In the equation, * marks a group on the surface.", "series": [{"series": "recombinative desorption, as the reaction changes (crystal: Ge; face: (001)-2×1; cover of the other sites: none; site: the two atoms of one dimer; site's atoms: Ge and Sn)", "what_changes": "the reaction", "here": "H* + Br* → HBr(g), at the two atoms of one dimer (Ge–H and Sn–Br)"}, {"series": "recombinative desorption, as the cover of the other sites changes (reaction: H* + Br* → HBr(g); crystal: Ge; face: (001)-2×1; at the two atoms of one dimer (Ge–H and Sn–Br))", "what_changes": "the cover of the other sites", "here": "none"}, {"series": "recombinative desorption, as the site changes (reaction: H* + Br* → HBr(g); crystal: Ge; face: (001)-2×1; cover of the other sites: none; site's atoms: Ge and Sn)", "what_changes": "the site", "here": "at the two atoms of one dimer (Ge–H and Sn–Br)"}], "method": {"slab": "The slab has 7 atomic layers, and was built at the bulk's r²SCAN+rVV10 lattice constants. Its lowest two layers are held, as is the underside's ending of H. The top's reconstruction and cover were chosen, and weren't tested against others. For this record DFT relaxed all but the 64 held atoms of the slab's 146 (SnGe₁₁₁H₃₃Br), in a periodic cell of 16.00 by 16.00 Å at 90° (2.56 nm²) that is 25 Å high.", "dft": "Plane-wave PAW DFT in our DFT code, with a cutoff of 510 eV (around which the plane waves fade out), the single k-point (0.25, 0.25), Gaussian smearing of 0.02 eV and a dipole correction. Each gas is one molecule in a box, at the same cutoff. Structures were converged on r²SCAN+rVV10's own forces, to 0.03 eV/Å unless a doubt says otherwise, by our optimiser, in which a learned potential only chooses the next point. Each energy is then a single point with a search for lower electronic states, magnetic ones included. The values in HSE06-D3(BJ), rev-vdW-DF2 and RPBE are such single points on r²SCAN+rVV10's structures, and not those methods' own minima or saddles. RPBE has no dispersion term, so can put a state that dispersion binds, as it does a large adsorbed molecule, far too high.", "search": "Paths were searched with the potential PET-MAD (PET-MAD-S 1.6, learned from r²SCAN without spin), with D3(BJ) added. From 3 choices of reacting atoms it relaxed 189 poses with the bonds half made, tried to climb from 3 of them to saddles, and drove the bonds from 20 other starts, and found 10 paths, repeats included. One of the lowest paths was then tried in DFT. Each saddle has a negative curvature in DFT, and was followed down on both sides. A lower path, or another reaction altogether, may exist.", "zero_point_terms": "They are harmonic, from the vibrations of 8 atoms at and around the reacting bonds, with all the others held. Each is for r²SCAN+rVV10's own states, and needn't suit a method whose value is between others. ", "warnings": "The optimiser's points go through the program's interface for dynamics, which can warn of a trajectory's energy whenever the search jumps to an unrelated structure. A real change of electronic state at a given structure shows against its single point, and is then listed as a doubt."}, "known_errors": ["This sort of step missed our check against measurements. Against 6 measured barriers to the desorption of H₂ from Si, Ge and diamond, and of HCl and HBr from Ge, with zero-point terms added and the lowest of our mechanisms for each, r²SCAN+rVV10 was off by 0.33 eV on average (15% of their mean size), and too high in 4. On the same structures the error was 0.34 eV (15%) in HSE06-D3(BJ), 0.43 eV (19%) in rev-vdW-DF2, 0.49 eV (21%) in RPBE. Of 8 differences over 0.3 eV between those cases, r²SCAN+rVV10 had the right sign in 8, and was off by 0.63 eV (39%) on average. Most of the references rest on desorption peaks with an assumed prefactor, and are uncertain by about 15%. The largest misses, on diamond, are each for one mechanism. ", "In 94 random steps of this kind, a second search with two to four times the tries found a path more than 0.1 eV lower, or one with no barrier, in 6, where barriers averaged 1.0 eV. Six slower ones hadn't ended, and neither search can find a mechanism that wasn't among its routes.", "On our structures, mostly of non-metals, VASP's single points repeated 133 of r²SCAN+rVV10's barriers to 0.008 eV on average (1% of their mean size), and 159 reaction energies to 0.012 eV (1%). A finer k-mesh moved such values by under 0.01 eV on average (under 1%), and by 0.17 eV at most.", "Energies are electronic ones, extrapolated to no smearing, with no zero-point, thermal or entropy terms and no spin–orbit coupling. They hold for this slab and coverage, and the slab's size wasn't varied for this case."], "doubts": ["Some of these results are doubtful; see the notes after them."], "reacting_bonds": {"site_and_mechanism": "the two groups join and leave", "bonds_to_form": ["H145–Br146"], "bonds_to_break": ["Ge11–H145"], "pairs_that_the_search_drew_together": ["Sn12–H145"], "bonds_free_to_break_or_stay": ["Sn12–Br146"]}, "outcome": "One saddle was found on the path. The path's largest rise is from the surface before the step to the products apart.", "values": [{"quantity": "barrier, for a part of the step"}, {"quantity": "reverse barrier, for a part of the step, with further reactions"}, {"quantity": "largest rise", "definition": "Each method's own largest rise from one state to a later one, between the reactants and the products, among the states that it calculated. In r²SCAN+rVV10 it's from the surface before the step to the products apart.", "eV": {"r²SCAN+rVV10": 2.0, "HSE06-D3(BJ)": 1.98, "rev-vdW-DF2": 1.64, "RPBE": 1.62}, "agreement": "The slab's 3 methods with dispersion span 0.36 eV, or 18% of r²SCAN+rVV10's value.", "zero_point_term_to_add_eV": {"r²SCAN+rVV10": -0.06}}, {"quantity": "reaction energy", "definition": "The energy of the products apart less that of the surface before the step. It's negative where the step releases energy. The surface after is the lowest of 3 relaxed forms.", "eV": {"r²SCAN+rVV10": 2.0, "HSE06-D3(BJ)": 1.98, "rev-vdW-DF2": 1.6, "RPBE": 1.33}, "agreement": "The slab's 3 methods with dispersion agree on the sign, and span 0.40 eV, or 20% of r²SCAN+rVV10's value. RPBE, without dispersion, has the same sign as r²SCAN+rVV10.", "zero_point_term_to_add_eV": {"r²SCAN+rVV10": -0.06}}, {"quantity": "reaction energy before anything leaves", "definition": "The energy of the path's end less that of the surface before the step.", "eV": null, "withheld_because": ["At the path's end three neighbouring dimers tilt alike, unlike those of the surface after the step."]}, {"quantity": "desorption energy of what leaves", "definition": "The energy of the products apart less that of the path's end. It includes the surface's relaxation afterwards, and no barrier to it was searched for.", "eV": null, "withheld_because": ["At the path's end three neighbouring dimers tilt alike, unlike those of the surface after the step."]}], "notes": ["Where two minima follow each other on the path, the saddle between them wasn't located. They can differ in conformation or in bonding.", "No rate is given, since the barrier or the vibrations that were calculated don't support one."], "states": {"about": "All of these are r²SCAN+rVV10's, unless a key names another method. An atom's number is its place in the cell, and a bonded neighbour is any atom within about 1.3 times the sum of the covalent radii, which at a saddle can be a mere contact. Energies count from the surface before the step, with any arriving gas far away. An imaginary wavenumber is from DFT's curvature along a direction that the optimiser's model gave, so its size is a lower limit. Stiff vibrations are the harmonic ones above 1300 cm⁻¹, of the atoms around the reacting bonds alone. Bader's charges are left out where their basins were doubtful, and on a slab with covalent bonds between like atoms, where their signs can mislead. Löwdin's are on another scale, and are too positive by the electrons that their orbitals miss, as their mean shows. A slab's gap and edges are those of the whole thin slab at its k-points, surface states and underside included, so they aren't the material's own. Those points omit Γ, so they can overstate even the slab's gap, and serve only to compare states. Where a molecule has no bound empty level, its LUMO is a state of its box. The dipole is the whole cell's, and is positive where its positive end is on top.", "in_order": [{"state": "the surface before the step", "is": "a minimum", "energy_eV": 0.0, "lengths_Å": {"H145–Br146": 4.4, "Ge11–H145": 1.54, "Sn12–H145": 3.48, "Sn12–Br146": 2.52}, "stiff_vibrations_per_cm": [2057], "bonded_neighbours_Å": {"Ge11": "H145 1.54, Ge23 2.46, Ge27 2.46, Sn12 2.67", "Sn12": "Br146 2.52, Ge24 2.63, Ge28 2.63, Ge11 2.67", "H145": "Ge11 1.54", "Br146": "Sn12 2.52"}, "loewdin_charges_e": {"Ge11": 0.03, "Sn12": 0.51, "H145": -0.01, "Br146": -0.29, "mean of all atoms": 0.03}, "gap_eV": {"r²SCAN+rVV10": 0.76, "HSE06-D3(BJ)": 1.11}, "band_edges_from_the_vacuum_eV": {"r²SCAN+rVV10": {"highest_filled": -5.31, "lowest_empty": -4.55}, "HSE06-D3(BJ)": {"highest_filled": -5.41, "lowest_empty": -4.3}}, "dipole_e_Å": -0.34}, {"state": "the path's start", "is": "a minimum", "energy_eV": 0.0, "lengths_Å": {"H145–Br146": 4.36, "Ge11–H145": 1.54, "Sn12–H145": 3.47, "Sn12–Br146": 2.52}}, {"state": "the saddle", "is": "a saddle", "energy_eV": 1.97, "lengths_Å": {"H145–Br146": 1.43, "Ge11–H145": 3.33, "Sn12–H145": 3.35, "Sn12–Br146": 3.44}, "angles_deg": {"Ge11–H145–Br146": 124, "Sn12–Br146–H145": 74}, "imaginary_wavenumber_per_cm": 98, "stiff_vibrations_per_cm": [2517], "bonded_neighbours_Å": {"Ge11": "Ge27 2.54, Ge23 2.54, Sn12 2.67", "Sn12": "Ge28 2.63, Ge24 2.64, Ge11 2.67", "H145": "Br146 1.43", "Br146": "H145 1.43"}, "loewdin_charges_e": {"Ge11": -0.16, "Sn12": 0.44, "H145": 0.21, "Br146": -0.07, "mean of all atoms": 0.03}, "gap_eV": {"r²SCAN+rVV10": 0.66, "HSE06-D3(BJ)": 1.01}, "dipole_e_Å": -0.01}, {"state": "intermediate 1", "is": "a minimum", "energy_eV": 0.01, "lengths_Å": {"H145–Br146": 3.92, "Ge11–H145": 4.17, "Sn12–H145": 5.04, "Sn12–Br146": 4.75}, "stiff_vibrations_per_cm": [2047], "bonded_neighbours_Å": {"Ge11": "Ge27 2.54, Ge23 2.55, Sn12 2.69", "Sn12": "Ge24 2.62, Ge28 2.63, Ge11 2.69", "H145": "Ge15 1.54", "Br146": "Ge16 2.35"}, "loewdin_charges_e": {"Ge11": -0.11, "Sn12": 0.45, "H145": -0.01, "Br146": -0.23, "mean of all atoms": 0.03}, "gap_eV": {"r²SCAN+rVV10": 0.72, "HSE06-D3(BJ)": 1.07}, "dipole_e_Å": -0.24, "other_bonds_since_the_reactants": "Ge15–H145 and Ge16–Br146 formed"}, {"state": "the path's end", "is": "a minimum", "energy_eV": 1.97, "lengths_Å": {"H145–Br146": 1.43, "Ge11–H145": 3.31, "Sn12–H145": 3.37, "Sn12–Br146": 3.45}, "stiff_vibrations_per_cm": [2509], "bonded_neighbours_Å": {"Ge11": "Ge27 2.54, Ge23 2.54, Sn12 2.68", "Sn12": "Ge28 2.63, Ge24 2.64, Ge11 2.68", "H145": "Br146 1.43", "Br146": "H145 1.43"}, "loewdin_charges_e": {"Ge11": -0.16, "Sn12": 0.44, "H145": 0.21, "Br146": -0.07, "mean of all atoms": 0.03}, "gap_eV": {"r²SCAN+rVV10": 0.66, "HSE06-D3(BJ)": 1.01}, "dipole_e_Å": -0.01}, {"state": "the surface after the step", "is": "a minimum", "bonded_neighbours_Å": {"Ge11": "Ge27 2.43, Ge23 2.43, Sn12 2.75", "Sn12": "Ge24 2.72, Ge28 2.72, Ge11 2.75"}, "loewdin_charges_e": {"Ge11": 0.14, "Sn12": 0.09, "mean of all atoms": 0.03}, "gap_eV": {"r²SCAN+rVV10": 0.74, "HSE06-D3(BJ)": 1.08}, "band_edges_from_the_vacuum_eV": {"r²SCAN+rVV10": {"highest_filled": -5.12, "lowest_empty": -4.38}, "HSE06-D3(BJ)": {"highest_filled": -5.21, "lowest_empty": -4.13}}, "dipole_e_Å": -0.07}, {"state": "the leaving gas", "is": "a molecule of HBr", "lengths_Å": {"H145–Br146": 1.42}, "stiff_vibrations_per_cm": [2638], "bonded_neighbours_Å": {"H145": "Br146 1.42", "Br146": "H145 1.42"}, "loewdin_charges_e": {"H145": 0.22, "Br146": -0.14, "mean of all atoms": 0.04}, "homo_lumo_gap_eV": {"r²SCAN+rVV10": 6.8, "HSE06-D3(BJ)": 7.32}}]}, "structures": {"about": "Positions in Å of the reacting groups and the atoms that hold them, with the vacuum along +z. The slab is periodic in its plane, so two bonded atoms may be printed a cell apart. The minima and saddles are r²SCAN+rVV10's.", "the path's start": "Ge11 8.47 8.00 15.34; Sn12 11.13 8.00 15.46; Ge23 8.09 5.90 14.13; Ge24 11.93 5.93 14.05; Ge27 8.09 10.10 14.13; Ge28 11.93 10.07 14.05; H145 7.92 8.00 16.78; Br146 12.16 8.00 17.76", "the saddle": "Ge11 8.16 8.01 15.76; Sn12 10.77 8.00 15.18; Ge23 8.09 6.01 14.19; Ge24 11.95 5.91 14.10; Ge27 8.09 9.98 14.17; Ge28 11.93 10.07 14.05; H145 9.99 9.78 17.91; Br146 11.35 9.48 18.24", "the path's end": "Ge11 8.16 8.01 15.76; Sn12 10.77 8.01 15.19; Ge23 8.09 6.01 14.19; Ge24 11.95 5.92 14.10; Ge27 8.09 9.98 14.17; Ge28 11.93 10.07 14.05; H145 9.94 9.79 17.92; Br146 11.31 9.53 18.23"}, "notes_on_the_results": {"doubts": ["At the top saddle the reacting dimer tilts as both of its neighbours in the row do, where the clean face's alternate. A second search, with the bare dimers tilted the other way, gave no sound path that was clearly lower.", "By intermediate 1, Ge15–H145 formed too. The equation doesn't show that, and the energies include it.", "At the saddle none of the step's own bonds is clearly forming or breaking: each is either well beyond a bond's length or little changed by the unstable mode, in which H145 moves most. So it's either a very loose saddle or that of another motion on the way, such as a group's turning. Values that rest on it are this path's, and a better path may lie lower."]}, "run_times": ["relaxations with the learned potential PET-MAD and D3(BJ) (146 atoms): 53 s on 8 vCPUs (AMD EPYC).", "r²SCAN+rVV10 relaxation in our DFT code, with the learned potential PET-MAD choosing the steps, 9 runs (144 to 146 atoms): 89 to 401 s each on 16 vCPUs (AMD EPYC, Intel Xeon).", "r²SCAN+rVV10 single point in our DFT code, with a search for lower electronic states, 17 runs (144 to 146 atoms): 189 to 3,269 s each on 16 vCPUs (AMD EPYC, AMD EPYC 9755, Intel Xeon, Intel Xeon 6975P-C).", "search for the step's paths with the learned potential PET-MAD and D3(BJ), 2 runs (146 atoms): 1,653 to 5,827 s each on 16 vCPUs (AMD EPYC).", "r²SCAN+rVV10 search for saddles and their ends in our DFT code, with the learned potential PET-MAD choosing the steps, 2 runs (146 atoms): 5,792 to 12,206 s each on 16 vCPUs (Intel Xeon).", "r²SCAN+rVV10 relaxation of a molecule in our DFT code, with the learned potential PET-MAD choosing the steps, 2 runs (2 atoms): 17 to 25 s each on 8 vCPUs (Intel Xeon).", "r²SCAN+rVV10 single point of a molecule in our DFT code, with a search for lower electronic states, 2 runs (2 atoms): 22 to 40 s each on 8 vCPUs (Intel Xeon).", "rev-vdW-DF2 single point of a molecule in our DFT code, with a search for lower electronic states, 2 runs (2 atoms): 18 to 30 s each on 8 vCPUs (AMD EPYC, Intel Xeon).", "RPBE single point of a molecule in our DFT code, with a search for lower electronic states, 2 runs (2 atoms): 8 to 17 s each on 8 vCPUs (AMD EPYC, Intel Xeon).", "HSE06-D3(BJ) single point of a molecule in our DFT code, with a search for lower electronic states, 2 runs (2 atoms): 18 to 24 s each on 8 vCPUs (AMD EPYC, Intel Xeon).", "rev-vdW-DF2 single point in our DFT code, with a search for lower electronic states, 3 runs (146 atoms): 149 to 354 s each on 16 vCPUs (AMD EPYC, Intel Xeon).", "RPBE single point in our DFT code, with a search for lower electronic states, 3 runs (146 atoms): 135 to 233 s each on 16 vCPUs (AMD EPYC, Intel Xeon 6975P-C).", "HSE06-D3(BJ) single point in our DFT code, with a search for lower electronic states, 3 runs (146 atoms): 38 to 43 s each on one H100.", "rev-vdW-DF2 single points on 3 structures in our DFT code, with a search for lower electronic states (146 atoms): 599 s on 16 vCPUs (AMD EPYC).", "RPBE single points on 3 structures in our DFT code, with a search for lower electronic states (146 atoms): 477 s on 16 vCPUs (AMD EPYC).", "HSE06-D3(BJ) single points on 3 structures in our DFT code, with a search for lower electronic states (146 atoms): 103 s on one H100.", "r²SCAN+rVV10 force constants by finite differences in our DFT code, 7 runs (144 to 146 atoms): 1,032 to 3,606 s each on 16 vCPUs (AMD EPYC, Intel Xeon, Intel Xeon 6975P-C, Intel Xeon Platinum 8259CL).", "r²SCAN+rVV10 force constants by finite differences in our DFT code, 2 runs (2 atoms): 28 to 55 s each on 8 vCPUs (AMD EPYC, Intel Xeon).", "rev-vdW-DF2 single points on 2 structures in our DFT code, with a search for lower electronic states (146 atoms): 697 s on 16 vCPUs (Intel Xeon Platinum 8488C).", "RPBE single points on 2 structures in our DFT code, with a search for lower electronic states (146 atoms): 682 s on 16 vCPUs (Intel Xeon).", "HSE06-D3(BJ) single points on 2 structures in our DFT code, with a search for lower electronic states (146 atoms): 74 s on one H100."]}